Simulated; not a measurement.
{"formula": "K2Na2NpS4", "space_group": "C2/m", "property": "effective masses", "method": {"name": "r²SCAN+rVV10 without spin–orbit coupling or phonons, as the bare bands' conductivity masses, averaged over each edge's carriers at 300 K", "program": "The DFT code and BoltzTraP2 26.3.1"}, "notes": ["A carrier's mass is the harmonic mean over directions.", "The distance to the next band is the least at one k-point, among the states within 0.1 eV of the edge.", "The masses are averaged over magnetic domains.", "The moments are held in their order, which a real crystal may have lost at 300 K. Another order, even of nearly the same energy, can halve or double a heavy mass.", "Values are capped at 50 mₑ. A heavier mass is only rough, and the interpolation's noise can make it far too light.", "In reality an actinide's 5f bands are much changed by spin–orbit coupling and by correlation, which are left out, so the figures for any edge that is made of them are only a rough guide.", "The remaining notes are on the crystal's structure and ground state.", "A partly filled 5f shell has several states in r²SCAN, and a calculation can end in one that is up to 0.1 eV per atom above the lowest, with another gap and another ranking of the magnetic orders.", "The ground state's moments on neptunium are the spins alone, without the orbital moments that spin–orbit coupling brings. The real moments on neptunium, and their order, may be quite different, or they may vanish.", "r²SCAN puts the filled 5f levels of neptunium too high and the empty ones too low, so the real gap may be much wider than r²SCAN's.", "With spin–orbit coupling a gap in r²SCAN+rVV10 is usually too narrow, so it needn't be nearer the real one than the gap without.", "r²SCAN+rVV10 can choose the wrong magnetic order, or give one to a crystal that really has none."], "caution": "Some of these results are doubtful; see the notes after them.", "values": {"electron_mass_mₑ": 9.3, "electron_masses_by_direction_mₑ": {"along b": 3.5, "at 13° from [101]": 35, "at 10° from [10−1]": "over 50"}, "electron_density_of_states_mass_mₑ": 11, "effective_density_of_conduction_states_at_300_K_per_cm3": 9.7e+20, "distance_to_the_next_conduction_band_of_its_spin_eV": 0.0, "hole_mass_mₑ": 5.7, "hole_masses_by_direction_mₑ": {"along b": 2.2, "at 12° from the normal to the ab plane": 20, "at 12° from a": 40}, "hole_density_of_states_mass_mₑ": 6.4, "effective_density_of_valence_states_at_300_K_per_cm3": 4e+20, "distance_to_the_next_valence_band_of_its_spin_eV": 0.03}, "structure": {"cell": {"a": 14.66, "b": 4.217, "c": 10.437, "beta": 127.42}, "sites": [["K", "4i", 0.1769, 0, 0.7948], ["Na", "4i", 0.3518, 0, 0.6184], ["Np", "2a", 0, 0, 0], ["S", "4i", 0.2096, 0, 0.2855], ["S", "4i", 0.4333, 0, 0.101]], "relaxed_in": "r²SCAN+rVV10", "starting_structure": "a calculated one from the Alexandria database"}, "ground_state": {"method": "r²SCAN+rVV10", "program": "dft", "energy_above_hull_meV_per_atom": 60, "magnetic_order": "antiferromagnetic"}, "notes_on_the_results": {"notes": ["Electrons: 3.53 mₑ along b, 34.6 at 13° from [101] and 100 at 10° from [10−1], with a harmonic mean of 9.32. Their density-of-states mass, with all bands and valleys, is 11.4 mₑ. At the edge's own wavevector, the next band of its spin lies 0.19 eV higher. Among the states within 0.1 eV of the edge, that vertical distance falls to zero.", "The gap of these bands, 1.41 eV, is well under HSE06's, 2.71, so their edges may be other states than the real ones, or have other shapes.", "The magnetic cell is twice as large as the crystal's primitive cell. That folds the bands, so the next band can be the same one, brought from another wavevector."], "on_the_method": {"known_error": "We have no test on magnets or on bands as narrow as its electrons' and holes', whose masses depend strongly on the functional, and whose real carriers often hop as small polarons."}}, "run_times": {"this_property": ["r²SCAN+rVV10 single point with band energies, 4 runs (18 atoms, 96 k-points, spin-polarised): from 8.1 min (bands at 61 k-points) to 12 min (bands at 320 k-points) on 16 vCPUs (Intel Xeon), summing to 38 min.", "BoltzTraP2, band interpolation and Boltzmann transport (18 atoms, 16 bands, 308 irreducible k-points): 5 s on 4 vCPUs (AMD EPYC).", "Together these used 10 vCPU-hours."]}}